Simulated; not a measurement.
{"formula": "AgAlTe2", "space_group": "I-42d", "property": "relaxed structure and ground state", "method": {"name": "r²SCAN", "program": "ABINIT 10.8.3", "in_general": "The crystal is relaxed with density functional theory in ABINIT, a plane-wave PAW code, using r²SCAN, a meta-GGA functional, with spin. DFT starts from a learned potential's guess (PET-MAD or PET-OMat) where that lies near the starting structure, and from the starting structure too where the guess goes far. A few collinear magnetic orders are tried wherever a moment survives, and the relaxation keeps the starting symmetry unless such an order lowers it. All this is at 0 K, for perfectly ordered crystals, without zero-point energy, spin–orbit coupling, a Hubbard U or long-range dispersion forces. ABINIT's PAW files are the JTH set, which was made with PBE.", "caveats": ["Spin–orbit coupling, which is left out, may narrow this gap. In our tests on 257 tellurides, pooled over methods from PBE and r²SCAN to hybrids and G₀W₀, it took 0.2 eV off the gap in the median, and up to 0.6."]}, "values": {"volume_Å3_per_atom": 30.82, "density_g_per_cm3": 5.25, "formation_energy_eV_per_atom": -0.433, "band_gap_eV": 1.65, "least_direct_gap_eV": 1.65, "magnetic_order": "none"}, "structure": {"cell": {"a": 6.388, "c": 12.082}, "sites": [["Ag", "4a", 0, 0, 0], ["Al", "4b", 0, 0, 0.5], ["Te", "8d", 0.2722, 0.25, 0.125]], "relaxed_in": "r²SCAN", "starting_structure": "a measured one from the Crystallography Open Database", "before_relaxation": {"space_group": "I-42d", "cell": {"a": 6.296, "c": 11.83}, "sites": [["Ag", "4a", 0, 0, 0], ["Al", "4b", 0, 0, 0.5], ["Te", "8d", 0.26, 0.25, 0.125]]}}, "measured": ["Measured at an unlisted temperature: a = 6.296 Å and c = 11.830 Å (Hahn et al., Zeitschrift für anorganische und allgemeine Chemie, 1953; COD 1509169). The relaxed volume is 5.1% larger. In the measured cell, the relaxed fractional coordinates put every atom within 0.08 Å of its measured place."], "notes_on_the_results": {"notes": ["Relaxed AgAlTe₂: space group I-42d, 8 atoms in the primitive cell, 30.82 Å³ per atom, 5.25 g/cm³", "Neighbours: Ag has 4 Te at 2.80 Å [AgTe₄ tetrahedron, angles 107 to 115°]. Al has 4 Te at 2.64 Å [AlTe₄ tetrahedron]. Te has 2 Al at 2.64 Å and 2 Ag at 2.80 Å.", "Formation energy: −0.433 eV per atom, from fcc Ag (space group Fm-3m), fcc Al (space group Fm-3m) and trigonal Te (space group P3_121).", "Magnetism: no moments survive from a start with parallel spins.", "Band gap (r²SCAN): 1.65 eV, direct, at Γ. Spin–orbit coupling, which is left out, may narrow this gap. In our tests on 257 tellurides, pooled over methods from PBE and r²SCAN to hybrids and G₀W₀, it took 0.2 eV off the gap in the median, and up to 0.6."]}, "run_times": {"this_calculation": ["ABINIT, r²SCAN single point, 2 runs (8 atoms): 95 s (3×3×3 k-mesh, spin-polarised, light settings) and 1.8 min (75 k-points) on 16 vCPUs (AMD EPYC).", "The learned potential PET-OMat, finite-difference Hessian to precondition DFT's relaxation (8 atoms): 12 s on 4 vCPUs (AMD EPYC).", "ABINIT, r²SCAN relaxation (8 atoms, 3×3×3 k-mesh, 3 steps): 3.8 min on 16 vCPUs (AMD EPYC).", "ABINIT, r²SCAN single point with band energies (8 atoms, 36 k-points, bands at 42 k-points): 2.3 min on 16 vCPUs (AMD EPYC).", "Together these used 2.5 vCPU-hours."]}}